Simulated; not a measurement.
{"formula": "Pu2TiF8", "space_group": "C2/m", "property": "magnetic ground state among collinear orders", "method": {"name": "r²SCAN+U (U = 1 eV on Pu and 1.4 eV on Ti)", "program": "dft", "known_error": "Our tests don't give its error for the magnetic order of a compound of Np or Pu, and it can choose the wrong order, or give one to a crystal that really has none."}, "notes": ["The moments are spins alone, and a site's is that within a sphere whose radius is about 0.4 of its atom's shortest bond.", "The values with spin–orbit coupling rest on a further run, with no atom moved and the spins started along c. All the others leave it out. A small change in an actinide's spin doesn't show that the coupling matters little.", "The moments on plutonium are the spins alone, without the orbital moment, which opposes the spin and is usually as large or larger. The real moments on plutonium, and their order, may be quite different, or they may vanish. With five 5f electrons plutonium's real moment is about 1 μB at most, and with six it is zero, so a larger spin here doesn't mean a larger real moment.", "In our tests on five chlorides and bromides, the gap in r²SCAN with a U was up to 1.5 eV too narrow. We have tested no fluoride, whose gap may be several eV too narrow."], "caution": "Some of these results are doubtful; see the notes after them.", "values": {"magnetic_order": "antiferromagnetic", "kind_of_order_is_decided_in_this_method": false, "net_moment_μB_per_formula_unit": 0.0, "site_moments_μB": {"Pu": [4.49, -4.49], "Ti": [1.15, -1.15]}, "with_spin_orbit": {"sizes_of_spin_moments_μB": {"Pu": 4.32, "Ti": 1.18}}, "without_it_on_the_same_k_points": {"sizes_of_spin_moments_μB": {"Pu": 4.49, "Ti": 1.15}}, "list_of_orders": [{"order": "the ground state's order (spins opposed in all of the Pu–Ti pairs at 3.70 Å, all of the Pu–Pu pairs at 4.04 Å, 1/3 at 4.07 Å, 1/3 of the Pu–Ti pairs at 4.22 Å and all of the Pu–Pu pairs at 4.71 Å)", "energy_meV_per_magnetic_atom": -0.3}, {"order": "parallel spins", "energy_meV_per_magnetic_atom": 0}, {"order": "spins opposed in none of the Pu–Ti pairs at 3.70 Å, all of the Pu–Pu pairs at 4.04 Å, 2/3 at 4.07 Å, 1/3 of the Pu–Ti pairs at 4.22 Å and none of the Pu–Pu pairs at 4.71 Å", "energy_meV_per_magnetic_atom": 0.1}, {"order": "spins opposed in none of the Pu–Ti pairs at 3.70 Å, none of the Pu–Pu pairs at 4.04 Å, all at 4.07 Å, all of the Pu–Ti pairs at 4.22 Å and all of the Pu–Pu pairs at 4.71 Å", "energy_meV_per_magnetic_atom": 49}]}, "structure": {"cell": {"a": 10.132, "b": 7.43, "c": 4.709, "beta": 108.81}, "sites": [["Pu", "4i", 0.3283, 0, 0.632], ["Ti", "2a", 0, 0, 0], ["F", "4i", 0.1333, 0, 0.772], ["F", "4i", 0.4184, 0, 0.1941], ["F", "8j", 0.1443, 0.1873, 0.2734]], "relaxed_in": "r²SCAN+U (U = 1 eV on Pu and 1.4 eV on Ti)", "starting_structure": "a calculated one from the Alexandria database"}, "ground_state": {"method": "r²SCAN+U", "program": "dft", "energy_above_hull_meV_per_atom": 104}, "notes_on_the_results": {"notes": ["By their coarse meshes of k-points, the list's energies can be several meV off.", "The magnetic order is undecided, since the lowest states are too close to rank with confidence. One of them has a net moment of 12.0 μB per formula unit, and the values are for another. Spins are opposed in all of the Pu–Ti pairs at 3.68 Å and in half of the Pu–Pu pairs at 4.05 Å. The spins form alternating (111) layers, 3.3 Å apart. The pairs that F bridges at over 140° are Pu–F–Ti at 4.23 Å (141 to 165°), 1/3 opposed.", "This is the lowest state found from 14 collinear starts. The list's distances and energies, per Pu or Ti atom, are from rougher runs with fewer k-points, on the structure relaxed from parallel spins. With the two compared states relaxed and with the full k-points, this state lies 0.5 meV per Pu or Ti atom below parallel spins. The gap depends on the order: in r²SCAN+U and on the same k-points, another state, with a net moment of 12.0 μB per formula unit, has a gap that is 0.09 eV narrower. The list leaves out further states, from +1.5 up.", "The electrons with a U may settle in several states, and this is the lowest that a search found in this cell."]}}